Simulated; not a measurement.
{"formula": "La3Ni13B2", "space_group": "P6/mmm", "property": "dilute substitutional solute", "of": {"solute": "Al"}, "method": {"name": "r²SCAN supercell, relaxed in a fixed cell and corrected for its strain", "program": "dft", "known_error": "In pure non-magnetic metals, plain r²SCAN missed 22 measured heats of solution by 0.13 eV on average and up to 0.5, 32 changes of volume by 0.6 Å³ and up to 3.8, with transition metals' the worst, and 18 bindings with a vacancy by 0.07 eV and up to 0.2, and all three heats at saturation were 0.3 to 0.7 eV too high; no compound was checked; no magnet was checked in this functional."}, "notes": ["One atom of Al took the place of one of Ni or La or B in an antiferromagnetic supercell of 108 atoms that repeats every 8.7 Å, and the atoms were relaxed in the fixed cell. Each of six unlike sites was calculated.", "An element's sites are numbered in the order in which the structure lists them."], "caution": "The crystal's structure or ground state is in some doubt; see the notes after the results.", "structure": {"cell": {"a": 5.039, "c": 10.859}, "sites": [["La", "1a", 0, 0, 0], ["La", "2e", 0, 0, 0.3277], ["Ni", "3g", 0.5, 0, 0.5], ["Ni", "4h", "1/3", "2/3", 0.3192], ["Ni", "6i", 0.5, 0, 0.1319], ["B", "2c", "1/3", "2/3", 0]], "relaxed_in": "r²SCAN", "starting_structure": "a calculated one from the Materials Project"}, "values": {"replaces": "Ni", "site": ["Ni", "3g", 0.5, 0, 0.5], "heat_of_solution_from_its_element_eV": -1.21, "chemical_potential_of_the_replaced_atom_for_that_heat_from_its_element_eV": -0.13, "heat_of_solution_at_saturation_eV": 0.09, "change_of_volume_Å3_per_solute_atom": 3.5}, "ground_state": {"method": "r²SCAN", "program": "dft", "energy_above_hull_meV_per_atom": 5, "magnetic_order": "antiferromagnetic", "kind_of_order_is_decided_in_this_method": false}, "notes_on_the_results": {"notes": ["Its heat of solution on Ni1 is −1.21 eV, counted from fcc Al (space group Fm-3m), so dissolving it gives off heat. That is for the growth of the host that favours the solute most, with a chemical potential, counted from the element at 0 K, of −0.13 eV for Ni, in equilibrium with solid LaNi₄B (structure by analogy) and solid LaNi₃B from the Materials Project. The heat would be −1.14 eV on Ni2, −0.28 eV on La1, 0.14 eV on Ni3, 0.16 eV on B and 0.37 eV on La2, in the growth that favours each. So those differences needn't be site preferences. The Al prefers the site of Ni1 to that of La1 by 1.21 eV where the host is grown poorest in Ni or B, and the site of Ni1 to that of La1 by 0.87 eV where it is poorest in La. At saturation the heat on Ni1 is 0.09 eV, with chemical potentials, counted from the elements at 0 K, of −1.30 eV for Al and −0.13 eV for Ni, in equilibrium with solid LaNi₄B (structure by analogy), solid Ni₃Al from the Materials Project and solid LaNi₃B from the Materials Project. That heat depends on how stable solid LaNi₄B really is, for which only a predicted structure was used. The higher the heat at saturation, the less dissolves.", "With the Al on Ni1, relaxing moves the nearest atoms: 8 Ni by under 0.01 Å on average. The Al stays on the site, and as nearest neighbours has 8 Ni at 2.47 to 2.50 Å. By the cell's stress and the host's bulk modulus, each atom of Al would swell the crystal by 3.5 Å³, or 26% of a mean atom's volume. The Al itself has next to no moment. The cell has a net moment of 1.90 μB.", "On Ni2 the Al would change the volume by +4.2 Å³, and has 9 Ni at 2.48 to 2.73 Å and 3 La at 3.10 Å. On La1 it would change the volume by −11.2 Å³, and has 12 Ni at 2.79 Å and 6 B at 2.90 Å. On Ni3 it would change the volume by +5.2 Å³, and has 2 B at 2.29 Å and 6 Ni at 2.37 to 2.50 Å. On B it would change the volume by +11.0 Å³, and has 6 Ni at 2.27 Å.", "No site between the atoms was calculated. Each cell was relaxed again after the Al had been pushed 0.3 Å off its place, so that no symmetry could hold it. That gained no more than 0.02 eV. A lower form may still have been missed. Zero-point motion and the entropy of vibrations are left out.", "The remaining notes are on the crystal's structure and ground state.", "The magnetic order is undecided, since the lowest states are too close to rank with confidence. DFT often gives a metal weak moments that the real one lacks, so this one's may not be real."]}, "run_times": {"this_property": ["Choice of a supercell: 1 s on 16 vCPUs (Intel Xeon).", "r²SCAN single point, 8 runs (spin-polarised): from 40 s (36 atoms, 441 k-points) to 10 min (108 atoms, 147 k-points) on 16 vCPUs, summing to 43 min.", "r²SCAN single point (108 atoms, 147 k-points, spin-polarised): 9.4 min on 32 vCPUs (Intel Xeon).", "r²SCAN relaxation in a fixed cell, 18 runs (108 atoms, 18 k-points, spin-polarised): from 3.2 min (4 steps) to 13 min (5 steps) on 16 vCPUs, summing to 1.9 h.", "Together these used 47 vCPU-hours.", "Its runs, timed or not, include those on the perfect crystal, but not any shared ones behind its elements' energies and its competing phases."]}}